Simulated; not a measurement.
{"formula": "Sc2AlF9", "space_group": "P-3m1", "property": "infrared spectrum", "method": {"name": "r²SCAN, from the harmonic vibrations at Γ and the Born charges", "program": "dft", "known_error": "In our tests of r²SCAN on 200 measured infrared and Raman lines of 41 crystals, half of the frequencies were within 1.6% and nine in ten within 7%, soft ones worst, but no intensity was compared with a measurement."}, "notes": ["By symmetry, the optical modes are 3A1g + 4Eg, seen in Raman spectra alone; 5A2u + 7Eu, seen in infrared spectra alone; and 2A1u + A2g, seen in neither.", "Only a few kinds of bond are examined in naming a mode's motion, so it may also stretch others.", "The lines are at their harmonic, transverse frequencies. Stability away from Γ wasn't calculated. Intensities are areas, averaged over directions and for a mole of the formula as it's written. A relative one has the largest as 100, and is null where symmetry forbids the line. Brackets give the direction of the field that is absorbed. Only the main shares of the kinetic energy are given.", "The remaining notes are on the crystal's structure and ground state.", "The gap of a halide in r²SCAN is typically 25 to 35% too narrow, by our tests."], "caution": "Some of these results are doubtful; see the notes after them.", "structure": {"cell": {"a": 5.486, "c": 6.748}, "sites": [["Sc", "2d", "1/3", "2/3", 0.3188], ["Al", "1a", 0, 0, 0], ["F", "3f", 0.5, 0, 0.5], ["F", "6i", 0.1561, 0.8439, 0.1531]], "relaxed_in": "r²SCAN", "starting_structure": "a calculated one, made by putting other elements into a structure from the Materials Project or the Crystallography Open Database and relaxing it with the learned potential PET-OMat"}, "values": {"infrared_active_lines": 12, "strongest_line_cm-1": 579, "its_intensity_km_per_mol": 1471, "total_intensity_km_per_mol": 5728, "highest_polar_longitudinal_frequency_cm-1": 729, "lines": [{"frequency_cm-1": 64, "symmetry": "A1u", "relative_intensity": null, "raman_active": false, "kinetic_energy": "F 100%"}, {"frequency_cm-1": 70, "symmetry": "A2g", "relative_intensity": null, "raman_active": false, "kinetic_energy": "F 100%"}, {"frequency_cm-1": 75, "symmetry": "Eg", "relative_intensity": null, "raman_active": true, "kinetic_energy": "F 99%"}, {"frequency_cm-1": 88, "symmetry": "Eu (⊥ c)", "relative_intensity": 0, "raman_active": false, "kinetic_energy": "F 98%"}, {"frequency_cm-1": 178, "symmetry": "Eu (⊥ c)", "relative_intensity": 0, "raman_active": false, "kinetic_energy": "F 100%"}, {"frequency_cm-1": 191, "symmetry": "A1u", "relative_intensity": null, "raman_active": false, "kinetic_energy": "F 100%"}, {"frequency_cm-1": 233, "symmetry": "A2u (∥ c)", "relative_intensity": 31, "raman_active": false, "kinetic_energy": "F 58%, Sc 42%"}, {"frequency_cm-1": 237, "symmetry": "Eu (⊥ c)", "relative_intensity": 14, "raman_active": false, "kinetic_energy": "F 88%"}, {"frequency_cm-1": 239, "symmetry": "Eu (⊥ c)", "relative_intensity": 59, "raman_active": false, "kinetic_energy": "F 67%, Sc 31%"}, {"frequency_cm-1": 242, "symmetry": "A2u (∥ c)", "relative_intensity": 7, "raman_active": false, "kinetic_energy": "F 91%"}, {"frequency_cm-1": 294, "symmetry": "A1g", "relative_intensity": null, "raman_active": true, "kinetic_energy": "F 91%"}, {"frequency_cm-1": 294, "symmetry": "Eg", "relative_intensity": null, "raman_active": true, "kinetic_energy": "F 95%"}, {"frequency_cm-1": 338, "symmetry": "Eg", "relative_intensity": null, "raman_active": true, "kinetic_energy": "Sc 78%, F 22%"}, {"frequency_cm-1": 380, "symmetry": "A1g", "relative_intensity": null, "raman_active": true, "kinetic_energy": "Sc 82%, F 18%"}, {"frequency_cm-1": 434, "symmetry": "Eu (⊥ c)", "relative_intensity": 16, "raman_active": false, "kinetic_energy": "F 48%, Al 47%"}, {"frequency_cm-1": 448, "symmetry": "A2u (∥ c)", "relative_intensity": 2, "raman_active": false, "kinetic_energy": "Al 54%, F 36%"}, {"frequency_cm-1": 477, "symmetry": "Eg", "relative_intensity": null, "raman_active": true, "kinetic_energy": "F 84%, Sc 16%"}, {"frequency_cm-1": 489, "symmetry": "Eu (⊥ c)", "relative_intensity": 69, "raman_active": false, "kinetic_energy": "F 73%, Sc 20%"}, {"frequency_cm-1": 541, "symmetry": "A2u (∥ c)", "relative_intensity": 90, "raman_active": false, "kinetic_energy": "F 79%", "motion": "stretches Al–F"}, {"frequency_cm-1": 579, "symmetry": "Eu (⊥ c)", "relative_intensity": 100, "raman_active": false, "kinetic_energy": "F 67%, Al 33%", "motion": "stretches Al–F"}, {"frequency_cm-1": 678, "symmetry": "A1g", "relative_intensity": null, "raman_active": true, "kinetic_energy": "F 91%", "motion": "stretches Al–F"}, {"frequency_cm-1": 698, "symmetry": "A2u (∥ c)", "relative_intensity": 1, "raman_active": false, "kinetic_energy": "F 76%, Al 19%", "motion": "stretches Al–F"}]}, "ground_state": {"method": "r²SCAN", "program": "dft", "energy_above_hull_meV_per_atom": 6, "magnetic_order": "none"}, "notes_on_the_results": {"notes": ["The second strongest line, at 541 cm⁻¹, is 90% as strong as the strongest, so a small error could make them change places.", "The Born charges, as means over directions and each element's atoms, are 3.71 for Sc, 3.33 for Al and −1.20 for F. A line's dipole needn't follow from the mean Born charges, since their principal values run from −2.52 to −0.63 for F."]}, "run_times": {"this_property": ["r²SCAN DFPT Γ-point phonons, permittivity and Born charges with their ground state (12 atoms, 72 k-points, further k-points of its own for the field's response): 14 s on 16 vCPUs (AMD EPYC)."]}}